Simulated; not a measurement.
{"formula": "Na4FeI6F", "space_group": "F-43m", "property": "altermagnetism and spin splitting", "method": {"name": "r²SCAN+U+rVV10 (U = 2.5 eV on Fe)", "program": "dft", "known_error": "Its classing of a given order agreed with a second analysis for all 137 antiferromagnets in our tests, so it is as sure as the calculated order and structure."}, "notes": ["The values leave out spin–orbit coupling.", "The remaining notes are on the crystal's structure and ground state.", "In our tests on five chlorides and bromides, the gap in r²SCAN with a U was up to 1.5 eV too narrow. We have tested no fluoride, whose gap may be several eV too narrow.", "With spin–orbit coupling a gap in r²SCAN+U+rVV10 is usually too narrow, so it needn't be nearer the real one than the gap without.", "r²SCAN+U+rVV10 can choose the wrong magnetic order, or give one to a crystal that really has none."], "caution": "The crystal's structure or ground state is in some doubt; see the notes after the results.", "values": {"is_altermagnet": false, "largest_spin_moment_within_a_sphere_μB": 3.94}, "structure": {"cell": {"a": 12.411}, "sites": [["Na", "16e", 0.3512, 0.3512, 0.3512], ["Fe", "4a", 0, 0, 0], ["I", "24f", 0.2259, 0, 0], ["F", "4c", 0.25, 0.25, 0.25]], "relaxed_in": "r²SCAN+U+rVV10 (U = 2.5 eV on Fe)", "starting_structure": "a calculated one, made by putting other elements into a structure from the Materials Project or the Crystallography Open Database and relaxing it with the learned potential PET-OMat"}, "ground_state": {"method": "r²SCAN+U+rVV10", "program": "dft", "energy_above_hull_meV_per_atom": 186, "magnetic_order": "antiferromagnetic"}, "notes_on_the_results": {"notes": ["In the calculated order, spins are opposed in 2/3 of the Fe–Fe pairs at 8.78 Å and in none at 12.41 Å. The real crystal's pattern can be another.", "It isn't an altermagnet, since a translation takes one spin's atoms to the other's, which makes the two spins' bands the same at every k-point. None of the orders that were searched is one.", "The remaining notes are on the crystal's structure and ground state.", "The ground state's band edges weren't searched for again with spin–orbit coupling, so its gap with that may be too wide."]}}